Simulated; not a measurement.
{"formula": "C20H22N2O10", "space_group": "P-1", "property": "refractive index and optical absorption", "method": {"name": "r²SCAN+rVV10 by independent particles, moved to HSE06's gap, without excitons, local fields, phonons or spin–orbit coupling", "program": "dft", "known_error": "In our tests on three crystals of molecules or rare-gas atoms the refractive index was 6 to 9% too high, partly because their relaxed cells are denser than the measured ones."}, "notes": ["Local fields, which are strong in a molecule or a molecular ion, would lower the index most along its bonds, and can halve the birefringence, though they hardly changed a carbonate's.", "The onsets rest on HSE06's gap, which is too narrow in such crystals, and leave out excitons, which lower a real edge and so take back much of that error, or reverse it. In our two tests, that gap lay 0.3 and 0.4 eV above the measured edge of absorption.", "Coordinates of k are in the reciprocal axes of the conventional cell.", "The remaining notes are on the crystal's structure and ground state.", "In a crystal of molecules, the gap in r²SCAN+rVV10 was typically 35 to 45% narrower than by G₀W₀ in our tests."], "caution": "The crystal's structure or ground state is in some doubt; see the notes after the results.", "values": {"refractive_index_at_long_wavelengths": 1.78, "electronic_permittivity": 3.15, "refractive_index_at_589_nm": 1.84, "refractive_index_at_589_nm_by_polarisation": {"at 40° from b": 1.62, "along c": 1.78, "at 39° from a": 2.1}, "birefringence_at_long_wavelengths": 0.373, "birefringence_at_589_nm": 0.479, "abbe_number": 13, "onset_of_direct_absorption_at_1_per_μm_eV": 3.26, "onset_above_band_gap_eV": 0.11, "onset_of_direct_absorption_at_10_per_μm_eV": 3.7, "direct_absorption_at_589_nm_per_μm": 0, "efficiency_of_an_ideal_solar_cell_0.5_μm_thick_by_direct_absorption_percent": 2.2}, "structure": {"cell": {"a": 5.97, "b": 8.72, "c": 9.649, "alpha": 68.91, "beta": 79.18, "gamma": 84.53}, "sites": [["C", "2i", -0.0063, 0.3824, 0.3129], ["C", "2i", 0.0553, 0.3777, 0.5762], ["C", "2i", 0.0862, 0.5592, 0.5554], ["C", "2i", 0.0752, 0.9625, 0.0467], ["C", "2i", 0.2633, 0.8549, 1.0156], ["C", "2i", 0.2945, 0.8032, 0.8912], ["C", "2i", 0.2755, 0.2908, 0.5421], ["C", "2i", 0.3858, 0.2905, 0.9189], ["C", "2i", 0.4865, 0.7113, 0.8646], ["C", "2i", 0.4254, 0.8026, 0.1126], ["H", "2i", 0.0423, 0.6924, 0.3158], ["H", "2i", 0.0623, 0.9823, 0.1529], ["H", "2i", 0.1733, 0.8331, 0.814], ["H", "2i", 0.1776, 0.8815, 0.4931], ["H", "2i", 0.2007, 0.058, 0.3732], ["H", "2i", 0.2635, 0.5943, 0.5132], ["H", "2i", 0.2517, 0.3337, 0.8511], ["H", "2i", 0.2111, 0.3969, 0.0752], ["H", "2i", 0.5238, 0.6712, 0.7683], ["H", "2i", 0.4042, 0.8382, 0.2109], ["H", "2i", 0.4625, 0.0976, 0.6136], ["O", "2i", 0.0063, 0.2277, 0.3458], ["O", "2i", 0.0379, 0.4853, 0.1817], ["O", "2i", 0.2727, 0.948, 0.3989], ["O", "2i", 0.3025, 0.1414, 0.64], ["O", "2i", 0.4199, 0.3556, 0.433], ["N", "2i", 0.3582, 0.3318, 0.0424]], "relaxed_in": "r²SCAN+rVV10", "starting_structure": "a measured one from the Crystallography Open Database"}, "ground_state": {"method": "r²SCAN+rVV10", "program": "dft", "energy_above_hull_meV_per_atom": 184, "magnetic_order": "none"}, "notes_on_the_results": {"notes": ["Every transition is moved up by 1.04 eV, which makes the least direct gap 3.23 eV, as in HSE06. The band gap in HSE06 is 3.15 eV, and without phonons nothing is absorbed between the two.", "The transition across r²SCAN+rVV10's least direct gap, at the zone-boundary point k = (0.5, 0, 0), is weak: its Kane energy 2|p|²/m is 0.10 eV, as a mean over polarisations. That is summed over the 2 transitions within about 0.03 eV of the lowest. The first transition at that point whose mean Kane energy is 1 eV or more lies 0.51 eV higher.", "Some polarisation reaches 1 per μm at 3.23 eV, and at 3.82 eV all of them do, a spread of 0.59 eV. The first polarisation lies at 29° from a and the last at 53° from b, 90° apart.", "Up to 10 eV, the mean ε₂, smoothed by 0.1 eV, has peaks of 4.5 at 3.9 eV, 0.85 at 4.9 eV, 2.0 at 6.4 eV and 2.3 at 7.9 eV.", "Sunlight (AM1.5G) offers 1.2 mA/cm² above the band gap of 3.15 eV, of which a film 500 nm thick on a mirror, with no reflection at its front, absorbs 0.8 by direct transitions. With only the radiative loss of a perfect absorber with that gap, a film's efficiency would be 2.2%.", "The remaining notes are on the crystal's structure and ground state.", "The crystal's relaxation moved far from the starting structure.", "Its volume ends 9% smaller and its cell's b ends 7% shorter than in the measured structure from which it began. The calculation leaves out thermal and zero-point expansion."]}, "run_times": {"this_property": ["HSE06 single point with band energies (54 atoms, 24 k-points, bands at 5 k-points): 19 s on 32 vCPUs (AMD EPYC).", "r²SCAN+rVV10 single point with independent-particle optics (54 atoms, 45 k-points, 206 bands, k·p interpolation between the k-points): 37 s on 16 vCPUs (AMD EPYC).", "r²SCAN+rVV10 single point with independent-particle optics (54 atoms, 45 k-points, 1 k-point for the optics, 68 empty bands): 28 s on 16 vCPUs (AMD EPYC).", "Together these used 27 vCPU-minutes."]}}